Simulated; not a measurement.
{"material": "amorphous Zr₇₂Zn₂₈ oxide", "nominal_atomic_percent": {"O": 63.24, "Zn": 10.29, "Zr": 26.47}, "how_its_cells_were_made": "The learned potential PET-MAD-S 1.6 cooled 6 melts of about 98 atoms (starting temperature 3300 to 3900 K) at 73 to 250 K/ps, with its pressure corrected to DFT's, to 45% of their starting temperature, and then to 300 K in a few ps. VASP, in r²SCAN+rVV10 without spin, then relaxed each glass's atoms and volume at 0 K. Springs kept the hot anions from pairing. So fast a quench leaves more disorder than a real glass has, and the composition may really crystallise or unmix.", "cell": "Number 3 of 6. One cell's values scatter about the glass's.", "atoms_in_the_cell": {"O": 62, "Zn": 10, "Zr": 26}, "structure": {"method": "A learned potential's quench, last relaxed in r²SCAN+rVV10 by our DFT code.", "cubic_cell_side_angstrom": 10.662, "positions_angstrom": {"O": [[8.86, 7.24, 7.73], [8.45, 8.69, 10.56], [9.87, 2.9, 9.65], [7.38, 9.17, 4.62], [7.9, 2.05, 0.84], [6.5, 7.67, 1.65], [0.8, 5.37, 7.59], [4.63, 2.25, 7.29], [10.48, 1.63, 6.52], [9.02, 3.49, 7.31], [9.53, 0.3, 9.78], [0.65, 8.59, 8.33], [6.65, 6.81, 6.4], [3.95, 8.01, 1.08], [10.1, 8.85, 2.42], [1.92, 4.91, 4.92], [6.39, 9.22, 7.83], [5.78, 9.98, 10.52], [0.32, 1.13, 1.5], [8.93, 5.45, 9.69], [2.96, 3.32, 2.4], [2.22, 8.89, 3.55], [1.47, 0.91, 8.75], [4.93, 10.09, 3.72], [2.1, 7.16, 6.16], [0.12, 6.54, 3.54], [7.76, 6.65, 3.93], [1.78, 3.32, 10.03], [5.6, 4.92, 2.86], [5.46, 1.38, 1.79], [3.17, 0.01, 1.46], [2.04, 3.25, 6.91], [3.47, 1.65, 4.55], [6.57, 1.02, 6.04], [8.9, 0.74, 4.08], [6.88, 4.56, 0.4], [4.56, 2.78, 10.08], [1.49, 10.01, 6.19], [1.03, 8.66, 0.49], [4.25, 6.95, 4.02], [8.85, 10.39, 7.04], [2.16, 6.21, 2.14], [6.47, 4.17, 7.86], [8.3, 3.84, 2.55], [10.31, 3.45, 4.26], [1.01, 0.45, 3.92], [7.18, 1.14, 8.89], [4.02, 5.33, 0.36], [3.88, 0.46, 8.96], [7.27, 10.1, 2.13], [3.4, 8.27, 8.83], [3.98, 10.11, 6.61], [0.04, 4.55, 1.38], [7.32, 4.51, 5.35], [6.28, 2.47, 3.99], [4.54, 4.55, 5.57], [6.08, 6.62, 9.44], [8.91, 6.48, 1.64], [9.85, 8.51, 5.56], [3.66, 4.66, 8.42], [9.68, 5.55, 5.83], [1.23, 6.13, 10.41]], "Zn": [[0.55, 1.61, 10.34], [10.22, 9.11, 9.8], [4.47, 0.96, 0.09], [10.25, 1.89, 3.14], [2.62, 7.51, 10.4], [4.77, 6.38, 1.83], [0.29, 4.75, 9.34], [3.67, 1.54, 2.59], [5.26, 8.35, 9.17], [3.06, 3.51, 4.34]], "Zr": [[7.7, 0.2, 0.09], [5.33, 4.59, 9.58], [5.96, 3.08, 5.99], [2.38, 9.84, 8.02], [8.19, 8.33, 2.83], [8.01, 5.35, 7.22], [10.27, 10.57, 5.44], [2.77, 5.26, 6.79], [7.81, 8.59, 6.55], [3.03, 10.41, 4.84], [2.27, 4.48, 0.97], [0.11, 3.66, 6.19], [6.83, 0.47, 4.0], [3.0, 2.45, 8.57], [0.26, 6.87, 1.47], [9.1, 1.5, 8.1], [5.55, 0.4, 7.73], [2.22, 6.9, 4.05], [8.95, 3.9, 0.51], [5.08, 9.42, 1.77], [0.13, 7.3, 6.87], [5.92, 6.0, 4.63], [9.25, 5.21, 3.77], [6.4, 3.24, 2.08], [1.18, 10.05, 2.07], [7.66, 6.84, 10.63]]}}, "density": {"method": "The volume that VASP's r²SCAN+rVV10 gave after the learned potential's quench.", "known_error": "It was 4% from the measured density (root mean square) in 45 oxide glasses and dense films.", "g_per_cm3": 5.5}, "thermal_conductivity": {"method": "Calculated by the harmonic theory of Allen and Feldman, in r²SCAN+rVV10 without spin, by our plane-wave PAW DFT code. That relaxed the cell's atoms again at its volume, to 0.003 eV/Å, and found its force constants by perturbation theory, at 500 eV and Γ. They were interpolated to 4×4×4 wavevectors, with the long-ranged forces of the Born charges. A mode's diffusivity sums its couplings to the others by the heat flux, and we gave that sum's delta function a Gaussian's standard deviation of 1.1 meV, which is four spacings of the lower half of the modes. The modes have Bose–Einstein statistics, and the structure is frozen at every temperature. Anharmonicity, the long free paths of sound waves, any electrons' heat and a film's interfaces are left out.", "known_error": "It usually reads low, and it failed its check on films. For about 55 bulk oxide glasses at room temperature, it gave a median 0.8 of the measured value, and 0.65 to 1.1 for eight in ten. About a quarter of those were measured as diffusivities, which we multiplied by our own heat capacities. For 19 oxide and nitride films the median was 0.8 too, but that range was 0.5 to 1.6, and it predicted the changes between one laboratory's films no better than assuming none. In–Zn and In–Ga–Zn oxides read 0.45 to 0.75, and no oxide of Hf or Zr could be checked. Other temperatures are nearly unchecked, and the cold values can be much lower still, as Si₃N₄'s was at 100 K.", "at_300_k_w_per_m_k": 1.0, "along_x_y_and_z_at_300_k_w_per_m_k": [1.04, 1.0, 0.967], "by_temperature_w_per_m_k": {"100 K": 0.496, "150 K": 0.699, "200 K": 0.84, "250 K": 0.937, "300 K": 1.0, "400 K": 1.09, "500 K": 1.13, "600 K": 1.16}}, "dielectric_response": {"method": "Perturbation theory in r²SCAN+rVV10 by our DFT code, on a shifted 2×2×2 mesh, with the ions' part from the harmonic modes at Γ. One soft mode can dominate that part in a cell.", "known_error": "These weren't themselves checked against measurements. In 356 oxide cells both constants were a median 2% above those of a method in VASP, whose static constant erred by about 25% against measured oxides. That one was 1.6 to 1.8 times too high for five of nine films with much La or Zr, and only 0.4 to 0.6 of the four highest measured constants, those of Nb₂O₅, SrTa₂O₆, LaLuO₃ and a bismuth borate.", "electronic_dielectric_constant": 4.58, "static_dielectric_constant": 23.1, "mean_born_charges_e": {"O": -2.54, "Zn": 2.25, "Zr": 5.19}}, "notes_on_the_results": {"remarks": ["1 of the 6 melts showed Bragg peaks at first, and ended amorphous only when cooled again, faster."]}, "run_times": ["r²SCAN+rVV10 relaxation, perturbation theory with a field and Allen–Feldman sums in our DFT code (98 atoms): 589 s on 16 vCPUs (AMD EPYC)."]}